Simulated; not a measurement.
{"formula": "V6AlP", "space_group": "Pm-3", "property": "electric field gradients and quadrupole couplings", "method": {"name": "r²SCAN", "program": "dft", "known_error": "In our tests on 74 crystals, none a known magnet or with a U, 83 quadrupole couplings lay typically 10% from the measured ones, but small ones can be far off, and in four salts with nearly degenerate d orbitals Fe's Mössbauer splittings were mostly 1.6 to 3 times too large."}, "notes": ["The gradients are for atoms at rest. Vzz is the tensor's principal value of largest size. A coupling is the size of eQVzz/h, for the isotope's tabulated quadrupole moment Q (Stone, IAEA, INDC(NDS)-0833, 2021).", "The gradients are those of the magnetic state, whose order, uneven filling of the orbitals or slight distortion can give a site a gradient or an asymmetry that the structure's symmetry forbids. Where it makes a site's atoms differ, the largest is given. An NQR line leaves out the hyperfine field of that order, which would split it."], "caution": "The crystal's structure or ground state is in some doubt; see the notes after the results.", "values": {"sites": {"V": {"Vzz_1e21_V_per_m2": -3.15, "asymmetry": 0.65, "Vzz_axis": "along ⟨100⟩", "isotope": "51V", "quadrupole_coupling_size_MHz": 3.96, "highest_NQR_line_MHz": 0.81}, "Al": {"Vzz_1e21_V_per_m2": 0.0}, "P": {"Vzz_1e21_V_per_m2": 0.0}}}, "structure": {"cell": {"a": 4.692}, "sites": [["V", "6f", 0.2587, 0, 0.5], ["Al", "1a", 0, 0, 0], ["P", "1b", 0.5, 0.5, 0.5]], "relaxed_in": "r²SCAN", "starting_structure": "a calculated one, made by putting other elements into a structure from the Materials Project or the Crystallography Open Database and relaxing it with the learned potential PET-OMat"}, "ground_state": {"method": "r²SCAN", "program": "dft", "energy_above_hull_meV_per_atom": 74, "magnetic_order": "ferromagnetic", "kind_of_order_is_decided_in_this_method": false}, "notes_on_the_results": {"notes": ["By Löwdin's projections, V's d orbitals hold 4.07 electrons, and dxy + dx²−y² − (dxz + dyz)/2 − dz² is −0.01, with z along the axis of Vzz. These counts move charge from anions to cations, so they compare only between sites with like neighbours, and to about 0.03 electron. A positive imbalance makes Vzz more positive, but uneven p orbitals, which aren't counted, often outweigh it.", "The remaining notes are on the crystal's structure and ground state.", "The magnetic order is undecided, since the lowest states are too close to rank with confidence. DFT often gives a metal weak moments that the real one lacks, so this one's may not be real."]}, "run_times": {"this_property": ["r²SCAN single point with electric field gradients, 2 runs (8 atoms, spin-polarised): 21 s (2,000 k-points) and 37 s (4,000 k-points) on 16 vCPUs (AMD EPYC).", "r²SCAN single point (8 atoms, 864 k-points, spin-polarised): 46 s on 4 vCPUs (AMD EPYC).", "Together these used 19 vCPU-minutes."]}}